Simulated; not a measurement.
{"what": "One Ar atom of 25 eV hits bare Cu(110), along the normal, as an ion from a plasma would", "aimed_at": "point 1 of an evenly scattered sequence", "series": "Other records change one of the energy, the projectile, the angle, the aim and the surface.", "method": "Born–Oppenheimer dynamics on r²SCAN forces from plane-wave PAW DFT in VASP, at a cutoff of 400 eV, with the PAW files Cu and Ar_GW, the Γ point, Gaussian smearing of 0.2 eV and no dipole correction. Our script moved the atoms by velocity Verlet, with a varying time step. The slab was relaxed in r²SCAN, to forces of 0.04 eV/Å, and starts at rest, with no thermal or zero-point motion. The Ar arrives as a neutral atom with 25 eV far from the surface, and stands for an ion that has been neutralised on its way in. The atoms at the slab's back are on weak springs, with friction and a mass of at least 16 daltons, so that they take up the shock as a deep solid would. Atoms over 5.6 Å to the side of the first contact have a weaker friction, which takes up what would have spread sideways, unless the projectile has touched them or they're off their sites. Spin-polarised states are tried as atoms come loose, but only for H and for those with two or more unpaired electrons when free, and not always for fast ones, which can be taken out from 1 Å beyond a bond's length. If a trial's state is lower, and the atom or group that gains the moment is loose, that gets the difference back as motion, having been pulled back by too high a state. Otherwise the difference is lost. Whatever comes clear of the slab is taken out of the cell, and its energy is corrected for the rest of its way by calculating it and the slab apart. The run ends 60 fs after the last atom had 1 eV or was on its way out, or at a limit of time or steps. It goes on for up to 510 fs after the hardest collision while a halogen, or a projectile heavier than He, is driven in and most of the energy is potential, since it may then rebound. If a bond has changed, an atom other than H is over 2 Å from its place, or the slab has gained or lost an atom, it's then relaxed with its back held, which is a sudden quench.", "surface": "The slab was cut from the bulk crystal, with 8 atomic layers. The lowest 3 are held at the bulk's places. For this impact it was repeated sideways, to 2.75 times the area. The cell is Cu₁₇₆, over 197 Å², and 8.7 Å thick. Here only 44 atoms count as its back, and the rest are free.", "known_errors": "This is one trajectory, and no yield or mean. The first collision changes smoothly with the aim and the energy, but what leaves and what damage stays can change wholly with a shift of a few tenths of an Å, as a real surface's vibrations would bring. The surface is undamaged, where one under a plasma is soon disordered. The electrons stay in their ground state, so an ion's neutralisation energy and any heating of the electrons are left out. Along the part of its path that lies no more than 1 Å outside the slab, Lindhard and Scharff's formula puts the projectile's loss to them at 1.1 eV (5% of its energy), which is only a rough guide for so slow an atom. The usual cells' sizes and frictions were tested with the learned potential NEP89 and a ZBL repulsion, on 780 impacts of Ar at 25 to 75 eV on 13 surfaces, against cells of about 800 to 1,500 atoms, which for the amorphous ones were wider but no deeper. The projectile's fate was the same in 97%, and the energy that it kept differed by a mean 0.4% of the impact's. Where either cell lost an atom off its top, both lost as many in about 70%. The counts of broken bonds differed by 28% of their mean. In r²SCAN this method passed our check against measured scattering and trapping of noble gases on Pt and W, which doesn't test damage or sputtering. For Xe of 4 to 14 eV on Pt(111), the 89 of 96 trajectories that left at the measured angles lost a mean 47% of their energy, against 53% measured at 800 K (Rettner, Barker and Bethune, Phys. Rev. Lett. 67, 2183 (1991), read off a later replot). Their mean error was 11% of the loss, and 34% of its larger changes, of which 94% had the right sign. That met the mark that we had set beforehand. Of He atoms of 8, 15 and 25 eV on W(100), in a narrower cell of 64 atoms with the c(2×2) reconstruction, 0 of 32, 4 of 32, 9 of 32 weren't reflected, which a thin slab and a short run overstate, against 1%, 6%, 20% measured (van Gorkum and Kornelsen, Radiat. Eff. 52, 25 (1980)). That met the mark that we had set beforehand.", "depths": "Depths count down from the host's top, which is the highest atom of its own elements in the slab at rest, outside any loose molecule, and are negative above that. Bonds are judged by distance.", "first_atoms_near_the_line_of_flight_in_r²SCAN": [{"atom": "Cu", "depth_Å": 0.0, "off_the_line_by_Å": 1.25, "bonded_to": "7 Cu", "its_shortest_bond_Å": 2.46, "Bader_charge_e": 0.0}, {"atom": "Cu", "depth_Å": 1.15, "off_the_line_by_Å": 1.01, "bonded_to": "11 Cu", "its_shortest_bond_Å": 2.46, "Bader_charge_e": -0.01}, {"atom": "Cu", "depth_Å": 1.15, "off_the_line_by_Å": 1.82, "bonded_to": "11 Cu", "its_shortest_bond_Å": 2.46, "Bader_charge_e": -0.01}, {"atom": "Cu", "depth_Å": 2.47, "off_the_line_by_Å": 1.25, "bonded_to": "12 Cu", "its_shortest_bond_Å": 2.47, "Bader_charge_e": 0.02}], "outcome_in_r²SCAN": "The Ar is reflected, and keeps 3.19 eV (12.7% of its energy). Nothing else leaves within 205 fs. Once relaxed, atoms of the slab that have moved by over 1 Å: 1 Cu (it began level with the host's top). The furthest move is 2.20 Å. Bonds between its remaining atoms that are broken: 4 Cu–Cu. New ones: 2 Cu–Cu (2.39 to 2.52 Å).", "the_trajectory_in_r²SCAN": {"fs": 205, "steps": 74, "the_projectile's_greatest_depth_Å": -0.04, "its_closest_approaches_Å": {"Cu": 1.55}, "what_came_clear": [{"what": "Ar", "through": "the top", "clear_after_fs": 147, "kinetic_energy_far_away_eV": 3.19, "degrees_from_the_normal": 10, "turned_by_degrees": 170, "cost_of_the_rest_of_its_way_when_taken_out_eV": 0.03}], "greatest_kinetic_energy_of_one_of_the_slab's_atoms_eV": {"Cu": {"in_the_trajectory": 8.22, "from_a_head-on_collision_of_two_free_atoms": 23.7}}, "where_the_energy_is_at_the_end_eV": {"the_motion_of_all_that_left": 3.19, "the_motion_of_all_that_stayed": 6.96, "potential_energy": 9.04, "taken_up_by_friction": 6.01, "lost_by_the_total's_error": -0.19}, "some_steps": {"columns": ["fs", "the projectile's depth, Å", "its kinetic energy, eV", "its nearest atom, Å", "the slab's kinetic energy, eV", "the potential energy, eV"], "rows": [[1.2, -3.77, 25.03, "Cu 3.97", 0.0, -0.03], [7.1, -3.12, 25.03, "Cu 3.36", 0.0, -0.03], [13.0, -2.47, 24.91, "Cu 2.77", 0.0, 0.09], [19.0, -1.82, 24.2, "Cu 2.21", 0.0, 0.8], [25.1, -1.18, 20.47, "Cu 1.74", 0.12, 4.39], [32.3, -0.56, 13.02, "Cu 1.62", 2.88, 9.1], [41.4, -0.09, 4.53, "Cu 1.55", 7.86, 12.7], [43.4, -0.05, 3.22, "Cu 1.58", 9.49, 12.33], [65.0, -0.42, 1.9, "Cu 2.01", 12.82, 10.38], [83.8, -1.07, 2.9, "Cu 2.73", 11.37, 10.89], [117.3, -2.35, 3.23, "Cu 3.76", 8.23, 13.11], [133.7, -2.99, 3.23, "Cu 4.10", 6.58, 13.2], [174.7, null, null, null, 6.41, 10.99]]}}, "the_hardest_collision": {"about": "The step with the greatest force on the projectile, before anything had left. Its potential energy counts from the slab at rest and the projectile far away, and is a single point in each method on r²SCAN's structures. ", "fs": 41.4, "depth_Å": -0.09, "nearest_atom": "Cu", "distance_Å": 1.55, "r²SCAN_force_eV_per_Å": 32.0, "the_projectile's_kinetic_energy_eV": 4.53, "potential_energy_eV": {"r²SCAN": 12.7, "r²SCAN+rVV10": 12.45, "PBEsol": 11.97, "RPBE": 14.16}, "the_methods'_spread": "2.19 eV, which is 9% of the impact's energy"}, "afterwards": {"about": "The slab was relaxed in r²SCAN to forces of 0.07 eV/Å, which can leave a few tenths of an eV of strain. The lasting energy is that of this slab, and of each atom or group that was taken out, relaxed and at rest, over the untouched slab's and the free projectile's. The other methods' are single points on r²SCAN's structures. One k-point couples the damage to its periodic images, so each method's value includes +0.08 eV, by which a shifted 2×2 mesh changes r²SCAN's on the same structures.", "lasting_energy_eV (negative is downhill)": {"r²SCAN": 0.85, "r²SCAN+rVV10": 0.95, "PBEsol": 0.95, "RPBE": 0.22}, "methods_on_its_sign": "they agree", "starting_places_with_no_like_atom_within_1_Å": "1 Cu", "the_furthest_moves_of_over_1_Å": ["Cu from 0.45 2.40 0.00 to 1.43 4.06 1.06"]}, "starting_structure": {"about": "36 atoms at and beneath the first contact, relaxed in r²SCAN. All places are in Cartesian Å, with x and y from the aim, and z from the host's top. The line of flight crosses x = y = 0 at z = 2.00.", "cell": [[10.07, 10.681, 0.0], [-5.035, 14.241, 0.0], [0.0, 0.0, 22.7]], "atoms": ["Cu 0.45 -1.16 0.00", "Cu -2.06 -1.18 0.00", "Cu 0.45 2.40 0.00", "Cu -2.06 2.39 0.00", "Cu 2.97 -1.17 0.00", "Cu 2.97 2.39 0.00", "Cu -4.57 -1.17 0.00", "Cu 0.46 -4.73 0.00", "Cu -4.58 2.38 0.00", "Cu -2.06 -4.74 0.00", "Cu 1.71 0.61 -1.15", "Cu -0.80 -2.95 -1.15", "Cu -3.32 0.61 -1.15", "Cu 1.71 -2.95 -1.15", "Cu -0.81 4.17 -1.15", "Cu 4.23 0.61 -1.15", "Cu -3.32 -2.95 -1.15", "Cu 1.71 4.17 -1.15", "Cu 4.23 -2.95 -1.15", "Cu -3.32 4.17 -1.15", "Cu -0.80 0.61 -1.15", "Cu 0.46 -1.17 -2.47", "Cu -2.06 -1.17 -2.47", "Cu 0.46 2.39 -2.47", "Cu -2.06 2.39 -2.47", "Cu 2.98 -1.17 -2.47", "Cu 2.98 2.39 -2.47", "Cu -4.58 -1.17 -2.47", "Cu 0.45 -4.73 -2.47", "Cu -0.80 0.61 -3.71", "Cu 1.71 0.61 -3.71", "Cu -0.80 -2.95 -3.71", "Cu -3.32 0.61 -3.71", "Cu 1.71 -2.95 -3.71", "Cu 0.45 -1.16 -4.97", "Cu -2.06 -1.18 -4.97"]}, "run_times": ["r²SCAN relaxation in VASP (176 atoms): 3,577 s on 32 vCPUs (AMD EPYC).", "single points of a free atom or molecule in VASP, in several spin states (r²SCAN) (1 atoms): 32 s on 16 vCPUs (AMD EPYC).", "a leg of a r²SCAN trajectory in VASP, 4 runs (177 atoms): 12,317 to 12,806 s each on 32 vCPUs (AMD EPYC).", "r²SCAN relaxation in VASP, after an impact (176 atoms): 6,696 s on 32 vCPUs (AMD EPYC).", "single points in VASP (r²SCAN, r²SCAN+rVV10, PBEsol, RPBE), 3 runs (176 to 177 atoms): 1,751 to 2,332 s each on 32 vCPUs (AMD EPYC).", "single points of a free atom or molecule in VASP, in several spin states (r²SCAN, r²SCAN+rVV10, PBEsol, RPBE) (1 atoms): 54 s on 16 vCPUs (AMD EPYC).", "single point in VASP (r²SCAN), 2 runs (176 atoms): 2,677 to 3,408 s each on 32 vCPUs (AMD EPYC, Intel Xeon).", "r²SCAN single point in VASP, with Bader's charges by critic2 (176 atoms): 1,068 s on 32 vCPUs (AMD EPYC)."]}